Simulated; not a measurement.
{"formula": "Pd2Cu2As", "space_group": "C2/c", "property": "optical response and colour of a metal", "method": {"name": "r²SCAN", "program": "dft", "known_error": "In our tests on 21 metals, its reflectance near 633 nm missed the measured one by 4 percentage points in the median, but by 19 to 28 in copper, TiN and AuAl₂, and in an earlier test by 38 in VN."}, "notes": ["The spectrum is that of independent particles, without local fields or spin–orbit coupling. The free electrons' damping isn't calculated, but taken as 0.1 eV. The transitions between bands are smeared by 0.1 eV, and their lifetimes, which would smooth peaks and dips, are left out.", "A reflectance is a flat surface's at normal incidence, and the colour is that of its mirror reflection in daylight. They and ε are means over polarisations. The film is free-standing and has that mean ε, and the sunlight is AM1.5G. The sphere is far smaller than the wavelength, and a value for a range is a mean over photon energy.", "r²SCAN puts the filled d bands of Cu too high, so any transitions from them begin too low, in a true metal by some tenths of an eV.", "The lowest plasmon is taken as the first energy at which ε₁ rises through zero with an ε₂ under 2, or under 5 if that zero is sharp. The strongest peak of energy loss can lie far higher. Over 8 eV ε₁ often grazes zero, so the plasmon can be many eV wide, and another zero could have counted. Its energy hasn't been tested against measurement."], "structure": {"cell": {"a": 8.914, "b": 5.076, "c": 6.609, "beta": 111.87}, "sites": [["Pd", "8f", 0.1648, 0.1078, 0.1438], ["Cu", "8f", 0.1123, 0.3722, 0.4598], ["As", "4e", 0, 0.7664, 0.25]], "relaxed_in": "r²SCAN", "starting_structure": "a calculated one from the Alexandria database"}, "values": {"unscreened_plasma_energy_of_free_electrons_eV": 4.5, "least_unscreened_plasma_energy_over_polarisations_eV": 3.67, "polarisation_of_plasmon_and_onset": "in the direction in which the crystal conducts best", "lowest_plasmon_eV": 14.66, "interband_onset_eV": null, "reflectance_percent": {"450 nm": 51, "550 nm": 57, "633 nm": 57, "650 nm": 57}, "permittivity_at_633_nm": {"ε1": -4.0, "ε2": 19}, "interband_ε2": {"0.5 eV": 93, "0.75 eV": 54, "1 eV": 33, "1.25 eV": 26, "1.5 eV": 22, "2 eV": 18, "3 eV": 11, "5 eV": 6.6}, "plasmonic_quality_−ε1/ε2_at_633_nm": 0.22, "colour_CIELAB": {"L*": 80, "a*": -1, "b*": 5, "C*": 6}, "sunlight_absorbed_by_an_opaque_piece_percent": 38, "daylight_through_a_10_nm_film_percent": 26, "width_of_hyperbolic_range_eV": 0.0, "absorption_of_a_small_sphere_in_water_um2_per_um3": {"400 to 700 nm": 19, "700 to 1350 nm": 5.3}, "mean_interband_ε2_from_800_to_2500_nm": 41}, "ground_state": {"method": "r²SCAN", "program": "dft", "energy_above_hull_meV_per_atom": 50, "magnetic_order": "none"}, "notes_on_the_results": {"notes": ["The free electrons' plasma energy is 4.50 eV (5.0 at 13° from a, 4.7 at 35° from c and 3.7 along b). The plasmon is given for light polarised in the direction in which the crystal conducts best. That polarisation's ε₁ first rises through zero at 5.81 eV, but with an ε₂ of 5.7 that is too damped to count as a plasmon. The lowest zero that is sharp, or has little loss, is the plasmon at 14.66 eV.", "For light polarised in the direction in which the crystal conducts best, the ε₂ of the transitions between bands is already over 1 at 0.3 eV, the lowest energy that is looked at, so no onset is given. A clear window, in which it stays under 1 just above the plasmon, is looked for only where the plasmon lies under 5 eV.", "At 633 nm, depending on the polarisation, the reflectance runs from 56 to 58%, a contrast of 3 points by the unrounded values.", "The absorption of a small sphere of it in water has no strong, clear peak between 0.5 and 5 eV, but rises to 69 μm² per μm³ by 5 eV. The sphere's plasmon needs ε₁ near −3.5 and a small ε₂.", "From 5.24 eV to 7.09 eV, ε₁ is negative for one polarisation and positive for another, and that is the widest of several such stretches. But to count as hyperbolic it has to be larger in size than ε₂ in both, and no such range is 0.05 eV wide. Within that stretch it comes nearest at 6.47 eV, where ε is −0.47 + 5.6i at 17° from c and 0.50 + 5.9i along b."]}, "run_times": {"this_property": ["r²SCAN single point with independent-particle optics (10 atoms, 486 k-points, 154 bands, k·p interpolation between the k-points): 71 s on 16 vCPUs (AMD EPYC)."]}}